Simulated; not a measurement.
{"formula": "Sc5Ga3", "space_group": "P6_3/mcm", "property": "relaxed structure and ground state", "method": {"name": "RPBE", "program": "dft", "in_general": "The crystal is relaxed with density functional theory in a plane-wave PAW code, using RPBE, a GGA functional, with spin. DFT starts from a learned potential's guess (PET-MAD or PET-OMat) where that lies near the starting structure, and from the starting structure too where the guess goes far. A few collinear magnetic orders are tried wherever a moment survives, and the relaxation keeps the starting symmetry unless such an order lowers it. All this is at 0 K, for perfectly ordered crystals, without zero-point energy, spin–orbit coupling, a Hubbard U or long-range dispersion forces."}, "values": {"volume_Å3_per_atom": 21.86, "density_g_per_cm3": 4.12, "formation_energy_eV_per_atom": -0.509, "band_gap_eV": 0.0, "magnetic_order": "none"}, "structure": {"cell": {"a": 8.191, "c": 6.019}, "sites": [["Sc", "4d", "1/3", "2/3", 0], ["Sc", "6g", 0.2428, 0, 0.25], ["Ga", "6g", 0.6014, 0, 0.25]], "relaxed_in": "RPBE", "starting_structure": "a calculated one from the Materials Project", "before_relaxation": {"space_group": "P6_3/mcm", "cell": {"a": 8.092, "c": 5.948}, "sites": [["Sc", "4d", "1/3", "2/3", 0], ["Sc", "6g", 0.2447, 0, 0.25], ["Ga", "6g", 0.603, 0, 0.25]]}}, "notes_on_the_results": {"notes": ["Relaxed Sc₅Ga₃: space group P6_3/mcm, 16 atoms in the primitive cell, 21.86 Å³ per atom, 4.12 g/cm³", "Neighbours: Sc1 has 6 Ga at 2.92 Å and 8 Sc (2 at 3.01 and 6 at 3.51 Å). Sc2 has 5 Ga (2 at 2.85, 1 at 2.94 and 2 at 3.27 Å) and 10 Sc (2 at 3.44, 4 at 3.51 and 4 at 3.61 Å). Ga has 9 Sc at 2.85 to 3.27 Å. The shortest Ga–Ga distance is 3.44 Å.", "Formation energy: −0.509 eV per atom, from hcp Sc (space group P6_3/mmc, ferromagnetic in RPBE, unlike the real metal) and α-Ga (space group Cmce).", "Magnetism: no moments. No lower state came from starting with parallel or opposed spins.", "Band gap (RPBE): none, so it is a metal. The density of states at the Fermi level, averaged over about 0.1 eV, is 1.27 per eV per atom."]}, "run_times": {"this_calculation": ["The learned potential PET-MAD, first guess at the structure, which DFT may not use (16 atoms): 12 s on 4 vCPUs (Intel Xeon).", "RPBE single point, 11 runs (16 atoms): from 9 s (150 k-points, light settings) to 43 s (150 k-points, spin-polarised, light settings) on 4 vCPUs, summing to 4.0 min.", "RPBE single point, 7 runs (spin-polarised, light settings): from 12 s to 39 s (both of those: 16 atoms, 150 k-points) on 16 vCPUs (AMD EPYC), summing to 3.2 min.", "RPBE relaxation (16 atoms, 150 k-points, 6 steps): 20 s on 16 vCPUs (AMD EPYC).", "RPBE single point with band energies (16 atoms, 175 k-points, bands at 78 k-points): 13 s on 16 vCPUs (AMD EPYC).", "Together these used 77 vCPU-minutes."]}}